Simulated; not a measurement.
{"step": "Mo(N(CH3)2)4* → Mo(N(CH3)2)3* + N(CH3)2*", "face": "Mo(110)", "about": "Part of a network of reactions for the thermal atomic layer deposition of Mo on itself. The slab was cut from the crystal at rev-vdW-DF2's lattice (a = 3.149 Å), and is 6.7 Å thick, with its lowest 50% of atoms held. In rev-vdW-DF2's tests of this slab with Cl, CO and an adatom, a finer k-mesh than the energies' moved an energy of adsorption by up to 0.03 eV (1.5%), a wider cell (where the site was the same) by 0.02 eV (0.8%), and more held layers by 0.02 eV (0.9%), where the percentages are of those energies' mean size. ", "method": "Plane-wave PAW DFT in our DFT code. rev-vdW-DF2 made the structures and vibrations, from starts that learned potentials proposed, and r²SCAN+rVV10, optB88-vdW and RPBE are single points on those structures. optB88-vdW is close kin to rev-vdW-DF2, so their agreement shows little, and RPBE has no dispersion, so it binds large fragments too weakly. A star marks what is adsorbed. Each fragment is alone in its cell on a clean face, where a film that grows is crowded and rough. Energies are electronic, with no zero-point energy unless they say so. The slab is Mo100, with its lowest 50 atoms held, in a cell of 1.75 nm² by 25 Å, with a dipole correction. Its k-mesh is 2×2 shifted for structures and 3×3 for energies, which are extrapolated from a Gaussian smearing of 0.2 eV. Each energy had a search for lower electronic states. rev-vdW-DF2's also tested for a magnet, and the other methods have spin only where it found one. Wavenumbers are with the slab held still, so by the reduced mass the stretch of a bond to one of its atoms is too low, by up to about half where that atom is much the lighter. Reactants and products are each at their lowest found, and apart, from runs that aren't among those timed here. For a metal complex that any cycle doses, a whole silane, H2, O2, O3 and N2O, that is only among the forms in which it lands from the gas. Free molecules and solids were relaxed in rev-vdW-DF2 too, in cells and meshes of their own, and each method has one cutoff for them and the slab. Atoms count as bonded within 1.22 times the sum of their covalent radii plus 0.1 Å, and hollows of different stacking aren't told apart.", "search": "The learned potential PET-MAD began 18 scans and 40 guesses with the bonds half made, and refined the lowest, which it also tried at 24 other places. Another learned potential climbed from 32 copies of the lowest tops. DFT tried 3 of the lowest paths, and a lower one may exist. Moves between sites and conformers are taken to be faster than the step. One calculator jumped between all these structures, which is the likely cause of any warning on its trajectory's energy.", "known_errors": ["Against 15 barriers of small molecules on Ru, Rh, Ir and NiAl, derived from measurements (three are those of functionals that match molecular beams, one of them RPBE), the mean absolute error was 0.41 eV (46% of the mean size) in rev-vdW-DF2, 0.50 (55%) in r²SCAN+rVV10, 0.35 (39%) in optB88-vdW and 0.16 (18%) in RPBE. On average rev-vdW-DF2 put the 7 from the gas 0.56 eV (77%) too low, the 5 splittings on the surface 0.29 eV (31%) too low and the 3 recombinations 0.28 eV (22%) too high. In rev-vdW-DF2, 29 differences between them of over 0.2 eV (0.87 on average) were 58% off, and 86% had the right sign. So rev-vdW-DF2 missed our pass mark (0.2 eV and 25%, with differences under 50% off and 85% right in sign). RPBE met it. Trends between faces are barely tested. No measured case had a halogen, a precursor or a large ligand, or was on Mo or a silicide.", "In all 26 whole reactions that were checked against tabulated enthalpies (of metal halides, carbonyls and RuO₄), all four methods put the way from the gaseous precursor to the film too far uphill, by a mean 1.6 to 1.9 eV a molecule (47% to 57% of the mean size). Their spread doesn't show this error, and how it's shared among the steps is unknown.", "A random 162 steps were searched again on PET-MAD alone, about three times as hard and from another seed. In rev-vdW-DF2 its top was over 0.1 eV lower (about 14% of a typical barrier) in 24, and that much higher in 11. Only 10 of the lower ones were converged saddles that lead to the products, and those were at most 0.5 eV lower.", "As a test of the program alone, VASP made r²SCAN+rVV10 single points on the same structures for 1099 steps of smaller fragments without spin. Its barriers differed from our DFT code's by a mean 0.004 eV (0.6% of their mean size), and by at most 0.03."], "outcome": "The top is a saddle that was converged on DFT's forces, with a negative curvature along its mode. DFT relaxations from its two sides gave the structures before and after it. Those could stop at 0.05 eV/Å, so either may be a shelf and no true minimum.", "top_above_the_reactants_eV": {"rev-vdW-DF2": 0.05, "r²SCAN+rVV10": 0.05, "optB88-vdW": 0.04, "RPBE": -0.04, "range": "0.09 eV, of values near zero (0.01 eV without RPBE)"}, "top_above_the_free_molecule_eV": {"rev-vdW-DF2": -3.96, "r²SCAN+rVV10": -4.35, "optB88-vdW": -3.94, "RPBE": -0.52, "range": "3.83 eV, 120% of their mean size (0.41 eV without RPBE)", "signs": "agree"}, "reaction_energy_eV": {"rev-vdW-DF2": -1.55, "r²SCAN+rVV10": -1.57, "optB88-vdW": -1.57, "RPBE": -2.1, "range": "0.55 eV, 32% of their mean size (0.02 eV without RPBE)", "signs": "agree"}, "rates": {"about": "By transition-state theory, at kT/h over the highest in free energy of the top and the two sides, with no tunnelling, diffusion or count of equivalent paths. Where two fragments meet, a constant is per site, and is to be multiplied by both coverages. The adsorbate's atoms vibrate harmonically on a rigid slab, with imaginary modes and those under 50 cm⁻¹ raised to that, which understates the entropy of what is loosely bound.", "°C": [200, 300, 400], "forward": {"rev-vdW-DF2_zero_point_change_to_the_top_eV": -0.01, "rev-vdW-DF2_prefactor_over_the_top_at_300_°C_per_s": "6.5e+12", "log10_rate_constant_per_s": {"rev-vdW-DF2": [12.4, 12.5, 12.6], "r²SCAN+rVV10": [12.4, 12.5, 12.5], "optB88-vdW": [12.5, 12.6, 12.6], "RPBE": [13.0, 13.1, 13.1], "range": [0.6, 0.6, 0.6], "range_without_RPBE": [0.1, 0.1, 0.1]}}, "backward": {"rev-vdW-DF2_zero_point_change_to_the_top_eV": 0.01, "rev-vdW-DF2_prefactor_over_the_top_at_300_°C_per_s": "6.8e+11", "log10_rate_constant_per_s": {"rev-vdW-DF2": [-5.3, -2.4, -0.3], "r²SCAN+rVV10": [-5.5, -2.5, -0.4], "optB88-vdW": [-5.5, -2.5, -0.4], "RPBE": [-10.5, -6.6, -3.8], "range": [5.2, 4.2, 3.5], "range_without_RPBE": [0.2, 0.1, 0.1]}}, "from_the_gas": {"about": "Of an ideal gas that is trapped at every collision, and then either leaves or takes this step, on 15 sites a nm².", "collisions_per_site_and_s_at_10_Pa": [4900.0, 4400.0, 4100.0], "log10_chance_per_collision": {"rev-vdW-DF2": [0.0, 0.0, 0.0], "r²SCAN+rVV10": [0.0, 0.0, 0.0], "optB88-vdW": [0.0, 0.0, 0.0], "RPBE": [-4.2, -4.9, -5.4], "range": [4.2, 4.9, 5.4], "range_without_RPBE": [0.0, 0.0, 0.0]}}}, "in_rev-vdW-DF2": {"apart": {"Mo(N(CH3)2)4*": "Mo to 4 Mo; N to 1 Mo (×3)", "Mo(N(CH3)2)3*": "Mo to 4 Mo; N to 1 Mo (×2)", "N(CH3)2*": "N to 2 Mo"}, "along_the_path": {"before": {"eV_against_the_top_on_the_structures_mesh": -0.05, "parting_Mo1–N6_Å": 2.37, "bonded": "Mo to 4 Mo; N to 1 Mo (×3)"}, "top": {"eV_against_the_top_on_the_structures_mesh": 0.0, "parting_Mo1–N6_Å": 2.77, "bonded": "Mo to 4 Mo; N to 1 Mo (×3); H to 1 Mo"}, "after": {"eV_against_the_top_on_the_structures_mesh": -0.87, "parting_Mo1–N6_Å": 4.25, "bonded": "Mo to 3 Mo; N to 2 Mo; N to 1 Mo (×2)"}}, "at_the_top": {"bonds_to_the_slab_Å": {"Mo1–Mo(s)": [2.57, 2.83, 2.88, 3.15], "N6–Mo(s)": [2.11], "H21–Mo(s)": [2.16], "N24–Mo(s)": [2.19], "N33–Mo(s)": [2.2]}, "own_bonds_Å": {"C2–N6": 1.47, "N6–C7": 1.47, "Mo1–N15": 1.99, "C11–N15": 1.46, "N15–C16": 1.44, "Mo1–N24": 2.17, "C20–N24": 1.47, "N24–C25": 1.47, "Mo1–N33": 2.21, "C29–N33": 1.48, "N33–C34": 1.48}, "bader_charge_e": -0.92, "bader_charges_e": {"Mo1": 1.07, "C2": 0.31, "N6": -1.07, "C7": 0.29, "C11": 0.31, "N15": -1.05, "C16": 0.34, "C20": 0.28, "N24": -1.1, "C25": 0.28, "C29": 0.29, "N33": -1.07, "C34": 0.3}, "work_function_eV": {"clean": 4.84, "with_it": 3.58}, "d_band_centre_of_the_bonded_atoms_when_clean_eV": -0.2, "largest_move_of_a_slab_atom_Å": 0.23, "wavenumbers_cm-1": "70i 45 62 65 75 79 98 123 133 147 156 171 175 190 198 201 212 216 226 227 231 249 258 278 290 307 313 335 342 379 402 418 440 470 485 502 512 518 551 890 892 895 905 971 974 986 1026 1040 1050 1052 1053 1069 1076 1077 1090 1098 1105 1106 1139 1152 1157 1158 1216 1333 1341 1349 1372 1373 1375 1380 1384 1391 1392 1394 1399 1406 1414 1417 1423 1426 1427 1435 1436 1443 1445 1453 1509 2719 2779 2790 2838 2840 2847 2850 2854 2862 2864 2873 2877 2883 2888 2890 2892 2894 2898 2900 2923 2936 2968 3081 3176", "structure_Å": "Mo1 0.00 0.00 2.24; C2 3.33 -0.51 2.78; H3 3.18 0.49 2.33; H4 3.27 -0.39 3.88; H5 4.37 -0.86 2.56; N6 2.35 -1.48 2.28; C7 2.63 -2.73 3.00; H8 2.35 -2.65 4.07; H9 2.12 -3.60 2.56; H10 3.72 -2.95 2.95; C11 0.70 0.44 4.82; H12 0.12 1.12 5.48; H13 1.60 0.11 5.37; H14 0.07 -0.46 4.66; N15 1.03 1.08 3.55; C16 1.86 2.24 3.73; H17 1.34 3.02 4.33; H18 2.13 2.67 2.75; H19 2.80 1.99 4.27; C20 -2.63 -1.84 2.66; H21 -3.24 -1.12 2.08; H22 -3.03 -2.87 2.53; H23 -2.78 -1.56 3.72; N24 -1.22 -1.80 2.27; C25 -0.60 -2.91 3.02; H26 0.45 -2.99 2.78; H27 -1.10 -3.87 2.77; H28 -0.71 -2.76 4.12; C29 -2.85 1.24 3.22; H30 -2.56 1.00 4.26; H31 -3.45 2.17 3.24; H32 -3.51 0.45 2.84; N33 -1.67 1.44 2.36; C34 -1.18 2.78 2.75; H35 -1.00 2.84 3.85; H36 -0.22 3.03 2.26; H37 -1.94 3.56 2.51; Mo(s) -0.88 -1.64 0.11; Mo(s) -1.73 1.04 0.20; Mo(s) 1.87 -1.52 0.22; Mo(s) 0.94 0.98 0.06; Mo(s) -3.64 -1.55 0.00"}}, "notes": ["Whatever has over nine atoms other than H is in a wider cell than the rest. Each energy is taken against its own cell's clean slab.", "In RPBE the top lies below the reactants or the products, so the barrier is only the rise to the higher of those."], "run_times": ["a search for a fragment's poses with the learned potential PET-MAD (137 atoms): 849 s on 16 vCPUs (AMD EPYC).", "a search for a step's saddles with the learned potential PET-MAD (137 atoms): 1,528 s on 16 vCPUs (AMD EPYC).", "rev-vdW-DF2 search for a saddle and its ends in our DFT code, with the learned potential PET-MAD choosing the steps (137 atoms): 2,737 s on 16 vCPUs (AMD EPYC).", "rev-vdW-DF2 relaxation of a slab in our DFT code (100 atoms): 112 s on 16 vCPUs (AMD EPYC).", "rev-vdW-DF2 single point on a slab in our DFT code, with a search for lower electronic states, 3 runs (100 to 137 atoms): 64 to 610 s each on 16 vCPUs (AMD EPYC).", "r²SCAN+rVV10 single point on a slab in our DFT code, with a search for lower electronic states, 2 runs (100 to 137 atoms): 253 to 370 s each on 16 vCPUs (AMD EPYC).", "optB88-vdW single point on a slab in our DFT code, with a search for lower electronic states, 2 runs (100 to 137 atoms): 78 to 199 s each on 16 vCPUs (AMD EPYC, Intel Xeon).", "RPBE single point on a slab in our DFT code, with a search for lower electronic states, 2 runs (100 to 137 atoms): 63 to 79 s each on 16 vCPUs (AMD EPYC).", "searches for saddles and their ends with a learned potential, and not DFT (137 atoms): 37 s on one shared H100.", "rev-vdW-DF2 force constants of an adsorbate by finite differences in our DFT code, 7 runs (137 atoms): 940 to 1,783 s each on 16 vCPUs (AMD EPYC)."]}